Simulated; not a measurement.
{"formula": "Cs2Hg3I8", "space_group": "Cm", "property": "effective masses", "method": {"name": "r²SCAN+rVV10 without spin–orbit coupling or phonons, as the bare bands' conductivity masses, averaged over each edge's carriers at 300 K", "program": "The DFT code and BoltzTraP2 26.3.1", "known_error": "In our tests against HSE06 with spin–orbit coupling, r²SCAN's mean masses were 8% off for the electrons of 12 semiconductors and 13% off for the holes of nine, which were mostly too light."}, "notes": ["A carrier's mass is the harmonic mean over directions.", "The distance to the next band is the least at one k-point, among the states within 0.1 eV of the edge.", "Spin–orbit coupling on its heavy atoms can change the masses markedly.", "The remaining notes are on the crystal's structure and ground state.", "The gap of a halide in r²SCAN+rVV10 is typically 25 to 35% too narrow, by our tests.", "With spin–orbit coupling a gap in r²SCAN+rVV10 is usually too narrow, so it needn't be nearer the real one than the gap without."], "structure": {"cell": {"a": 7.37, "b": 21.858, "c": 7.665, "beta": 110.16}, "sites": [["Cs", "4b", 0, 0.1309, 0], ["Hg", "2a", 0.2257, 0, 0.5516], ["Hg", "4b", 0.3784, 0.1942, 0.6405], ["I", "2a", 0.3204, 0, 0.9272], ["I", "2a", 0.8759, 0, 0.2753], ["I", "4b", 0.0101, 0.3067, 1.0202], ["I", "4b", 0.4606, 0.3086, 0.4961], ["I", "4b", 0.4777, 0.0943, 0.4646]], "relaxed_in": "r²SCAN+rVV10", "starting_structure": "a calculated one from the Materials Project"}, "values": {"electron_mass_mₑ": 0.41, "electron_masses_by_direction_mₑ": {"at 15° from [101]": 0.32, "at 13° from [10−1]": 0.41, "along b": 0.55}, "electron_density_of_states_mass_mₑ": 0.39, "effective_density_of_conduction_states_at_300_K_per_cm3": 6.2e+18, "conduction_bottom_at": "Γ", "distance_to_the_next_conduction_band_eV": 0.65, "hole_mass_mₑ": 1.2, "hole_masses_by_direction_mₑ": {"at 5° from the normal to the bc plane": 0.64, "at 5° from c": 2.0, "along b": 2.9}, "hole_density_of_states_mass_mₑ": 1.4, "effective_density_of_valence_states_at_300_K_per_cm3": 4.1e+19, "valence_top_at": "Γ", "distance_to_the_next_valence_band_eV": 0.03}, "ground_state": {"method": "r²SCAN+rVV10", "program": "dft", "energy_above_hull_meV_per_atom": 0, "magnetic_order": "none"}, "run_times": {"this_property": ["r²SCAN+rVV10 single point with band energies, 6 runs (13 atoms, 20 k-points): from 20 s (bands at 38 k-points) to 94 s (bands at 320 k-points) on 16 vCPUs (AMD EPYC), summing to 6.1 min.", "BoltzTraP2, band interpolation and Boltzmann transport (13 atoms, 6 bands, 559 irreducible k-points): 13 s on 4 vCPUs (Intel Xeon).", "Together these used 98 vCPU-minutes."]}}